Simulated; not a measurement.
{"formula": "Hf2GaC", "space_group": "P6_3/mmc", "property": "electron–phonon coupling and superconductivity", "method": {"name": "Harmonic phonons and their coupling to the electrons by linear response in r²SCAN, without spin–orbit coupling, and then the isotropic Eliashberg equations, with an assumed μ* of 0.13, the conventional value (arXiv:cond-mat/9604124), which we take at the phonons' root mean square energy", "program": "dft", "known_error": "In our tests on 39 superconductors it gave 0.3 to 5.5 times the measured transition temperature, and typically 1.3 times, on 20 its λ was typically 1.5 times the value inferred from experiment, and a few metals that hardly superconduct, or don't, got transitions of up to 12 K."}, "notes": ["The mesh of phonons stands for a supercell 13 Å wide. The electrons' smearing of 0.4 eV, with which the phonons were calculated, can hide a weak charge-density wave. For the sums over the Fermi surface, the phonons and their coupling were interpolated onto a much denser mesh.", "The anisotropic transition temperature is from equations that let the gap vary over the Fermi surface, and follow the density of states away from the Fermi level.", "With an eighth of the points on the mesh for the Fermi surface, λ comes out within 1%. The full mesh's density of states is within 3% of the converged one. The phonons' own mesh wasn't refined. At q = (0, 0, 0.5) and q = (0.5, 0, 0.5) in the reciprocal axes of the cell that is given, where a distortion would double the primitive cell, the phonons are merely interpolated, so an instability there could be missed.", "A transition temperature of zero means that none was found down to 0.1 K."], "structure": {"cell": {"a": 3.279, "c": 13.929}, "sites": [["Hf", "4f", "1/3", "2/3", 0.5894], ["Ga", "2c", "1/3", "2/3", 0.25], ["C", "2a", 0, 0, 0]], "relaxed_in": "r²SCAN", "starting_structure": "a calculated one, made by putting other elements into a structure from the Materials Project or the Crystallography Open Database and relaxing it with the learned potential PET-OMat"}, "values": {"electron_phonon_coupling_lambda": 0.29, "lambda_by_the_element_that_moves": {"Hf": 0.14, "Ga": 0.12, "C": 0.03}, "three_lowest_branches_share_of_lambda_percent": 36, "most_strongly_coupled_share_of_the_zone_that_gives_half_of_lambda_percent": 34, "superconducting_temperature_K": 0.0, "superconducting_temperature_at_other_mu_star_K": {"0.10": 0, "0.16": 0}, "superconducting_temperature_anisotropic_K": 0.11, "sommerfeld_coefficient_with_phonon_enhancement_mJ_per_K2_per_mol_of_formula_units": 3.2, "states_of_both_spins_at_fermi_level_per_eV_per_atom": 0.26, "plasma_energy_eV": 4.3, "root_mean_square_fermi_speed_1e6_m_per_s": 0.66, "coupling_weighted_logarithmic_mean_phonon_energy_meV": 16, "coupling_weighted_root_mean_square_phonon_energy_meV": 28, "lambda_times_mean_square_phonon_energy_meV2": 220, "phonon_energy_below_which_half_of_lambda_lies_meV": 16, "highest_phonon_energy_meV": 79}, "ground_state": {"method": "r²SCAN", "program": "dft", "energy_above_hull_meV_per_atom": 20, "magnetic_order": "none"}, "run_times": {"this_property": ["r²SCAN single point, 2 runs (8 atoms): 6 s (98 k-points) and 19 s (900 k-points) on 4 vCPUs (Intel Xeon 6975P-C).", "r²SCAN relaxation (8 atoms, 363 k-points, 3 steps): 6 s on 4 vCPUs (AMD EPYC).", "r²SCAN DFPT electron–phonon coupling with its ground state, Boltzmann resistivity and Eliashberg equations (8 atoms, 432 k-points, 16-point q-mesh, 8,192-point fine k- and q-mesh): 9.7 min on 60 vCPUs (AMD EPYC).", "Together these used 9.7 vCPU-hours."]}}